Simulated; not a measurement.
{"formula": "AgSc(SeO4)2", "space_group": "C2/m", "property": "orbital make-up of the electronic states", "method": {"name": "r²SCAN, with Löwdin's projections of the states", "program": "our DFT code", "known_error": "In our tests on 61 crystals, our DFT code and VASP agreed within 0.05 eV on a centre and 1 point on a share nine times in ten, but another choice of orbitals often changes a share by 10 to 60% of itself, and typically moves a centre by 0.1 eV, or by 0.3 for an early metal's d and 0.7 for a metal's p."}, "notes": ["Our DFT code projects the states on free atoms' orbitals, made orthogonal by Löwdin's method, and our own script averages over energy, so counts and shares are approximate.", "A shell's centre is the mean energy of the middle 80% of its filled states, over all its element's atoms, and its marks are the means around their 10% and 90% points. Its count includes its share of the bonds, so a formally empty shell has one too.", "What a shell has below the lowest energy that is counted, as in the 2s bands of N, O and F, is left out, so its count can be short.", "Energies are from the valence-band top, and states are counted down to −12 eV. A shell may have gaps between its marks, so its centre is a mean and needn't be a level. Weight in a distant band can pull a mark far out, and the centre too.", "The shares of the highest filled and the lowest empty state are means over any states that are degenerate with them. Those within 0.3 eV can differ, since a flatter band nearby can outweigh that state.", "The d shell of Sc is wide enough to take in part of the neighbours' states, so its weight in the filled states can be too high.", "These states are calculated without spin–orbit coupling, which would split Se 4p.", "The remaining notes are on the crystal's structure and ground state.", "r²SCAN puts Cu's and Ag's filled d levels too high, so such a compound's gap is typically 0.8 to 1.5 eV too narrow, and can close."], "caution": "Some of these results are doubtful; see the notes after them.", "values": {"filled_shells": {"Ag 4d": {"electrons_per_atom": 9.9, "centre_eV": -1.03, "lower_mark_eV": -2.7, "upper_mark_eV": -0.2}, "Sc 3d": {"electrons_per_atom": 1.1, "centre_eV": -4.68, "lower_mark_eV": -8.6, "upper_mark_eV": -2.3}, "Se 4p": {"electrons_per_atom": 1.4, "centre_eV": -6.84, "lower_mark_eV": -7.4, "upper_mark_eV": -4.6}, "O 2p": {"electrons_per_atom": 4.9, "centre_eV": -3.72, "lower_mark_eV": -7.4, "upper_mark_eV": -1.8}}, "shares_within_0.3_eV_of_the_valence_band_top_percent": {"Ag 4d": 71, "O 2p": 23, "Se 4p": 1, "Sc 3d": 1, "the rest": 4}, "shares_within_0.3_eV_of_the_conduction_band_bottom_percent": {"Sc 3d": 36, "O 2p": 20, "Se 4p": 1, "the rest": 42}, "shares_of_the_highest_filled_state_percent": {"Ag 4d": 69, "O 2p": 27, "Se 4p": 1, "the rest": 3}, "shares_of_the_lowest_empty_state_percent": {"O 2p": 20, "Sc 3d": 4, "Se 4p": 1, "the rest": 75}}, "structure": {"cell": {"a": 8.59, "b": 5.611, "c": 7.308, "beta": 91.4}, "sites": [["Ag", "2a", 0, 0, 0], ["Sc", "2c", 0, 0, 0.5], ["Se", "4i", 0.3531, 0, 0.2694], ["O", "4i", 0.233, 0, 0.4414], ["O", "4i", 0.2693, 0, 0.0695], ["O", "8j", 0.0337, 0.2614, 0.7061]], "relaxed_in": "r²SCAN", "starting_structure": "a calculated one, made by putting other elements into a structure from the Materials Project or the Crystallography Open Database and relaxing it with the learned potential PET-OMat"}, "ground_state": {"method": "r²SCAN", "program": "our DFT code", "energy_above_hull_meV_per_atom": 12, "magnetic_order": "none"}, "notes_on_the_results": {"notes": ["The rest of the states lies in shells that aren't named, such as most elements' outer s, or in no orbital, as between the atoms. At the conduction-band bottom it is so large that the named shells are a poor description. Most metals' empty p shells aren't projected on, so their neighbours' counts and shares take in part of that weight."]}, "run_times": {"this_property": ["Our DFT code, r²SCAN single point with density of states (12 atoms, 144 k-points, 1,152-point k-mesh for the density of states): 18 s on 16 vCPUs (AMD EPYC)."]}}